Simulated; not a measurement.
{"formula": "Sr2AcSbO6", "space_group": "P2_1/c", "property": "electric field gradients and quadrupole couplings", "method": {"name": "r²SCAN", "program": "dft", "known_error": "In our tests on 74 crystals, 83 quadrupole couplings of various elements lay typically 10% from the measured ones, and within 25% four times in five, though small ones can be far off."}, "notes": ["The gradients are for atoms at rest. Vzz is the tensor's principal value of largest size. A coupling is the size of eQVzz/h, for the isotope's tabulated quadrupole moment Q (Stone, IAEA, INDC(NDS)-0833, 2021). A site's number counts its element's sites in the structure's order.", "Spin–orbit coupling is left out, which can move the gradients at and beside Sb. In our tests it moved some heavy elements' by next to nothing, and Bi's in Bi₂Se₃ by over half.", "We haven't compared a gradient at Ac with measurement, so the known error doesn't cover it.", "The remaining notes are on the crystal's structure and ground state.", "The gap in r²SCAN is typically 20 to 30% too narrow, by our tests."], "caution": "Some of these results are doubtful; see the notes after them.", "structure": {"cell": {"a": 5.944, "b": 6.157, "c": 10.367, "beta": 124.53}, "sites": [["Sr", "4e", 0.2612, 0.0469, 0.7469], ["Ac", "2a", 0, 0, 0], ["Sb", "2d", 0.5, 0, 0.5], ["O", "4e", 0.1747, 0.0489, 0.2795], ["O", "4e", 0.2755, 0.6786, 0.0478], ["O", "4e", 0.3937, 0.2318, 0.0652]], "relaxed_in": "r²SCAN", "starting_structure": "a calculated one from the Alexandria database"}, "values": {"sites": {"Sr": {"Vzz_1e21_V_per_m2": -5.89, "asymmetry": 0.39, "isotope": "87Sr", "quadrupole_coupling_size_MHz": 43.4, "highest_NQR_line_MHz": 7.15}, "Ac": {"Vzz_1e21_V_per_m2": 14.3, "asymmetry": 0.98}, "Sb": {"Vzz_1e21_V_per_m2": -1.78, "asymmetry": 0.9, "Vzz_axis": "at 14° to its shortest bond (to O)", "isotope": "121Sb", "quadrupole_coupling_size_MHz": 23.4, "highest_NQR_line_MHz": 6.28}, "O1": {"Vzz_1e21_V_per_m2": 7.31, "asymmetry": 0.13, "isotope": "17O", "quadrupole_coupling_size_MHz": 4.52, "highest_NQR_line_MHz": 1.35}, "O2": {"Vzz_1e21_V_per_m2": 6.77, "asymmetry": 0.37, "isotope": "17O", "quadrupole_coupling_size_MHz": 4.19, "highest_NQR_line_MHz": 1.23}, "O3": {"Vzz_1e21_V_per_m2": 7.0, "asymmetry": 0.38, "isotope": "17O", "quadrupole_coupling_size_MHz": 4.33, "highest_NQR_line_MHz": 1.27}}}, "ground_state": {"method": "r²SCAN", "program": "dft", "energy_above_hull_meV_per_atom": 15, "magnetic_order": "none"}, "notes_on_the_results": {"notes": ["By Löwdin's projections, Sb's p orbital along the axis of Vzz holds 0.59 electrons, and the two across it 0.59 each on average. These counts move charge from anions to cations, so they compare only between sites with like neighbours, and to about 0.03 electron. In our tests an imbalance of under 0.2 electron followed the gradient poorly.", "Where the asymmetry is near 1, Vzz's sign and axis say little."]}, "run_times": {"this_property": ["r²SCAN single point with electric field gradients (20 atoms, 120 k-points): 29 s on 16 vCPUs (Intel Xeon).", "r²SCAN single point (20 atoms, 120 k-points): 31 s on 16 vCPUs (Intel Xeon).", "Together these used 16 vCPU-minutes."]}}